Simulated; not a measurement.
{"formula": "SrTe", "space_group": "Fm-3m", "property": "the elastic constants, and the bulk, shear and Young's moduli", "method": {"name": "small strains, starting from the crystal as relaxed in LAK", "program": "VASP 6.6.1", "run_in": "LAK", "as_run": ["VASP strained the relaxed crystal, in LAK."], "in_general": "The cell is strained slightly along each independent direction, its atoms are relaxed, and the elastic constants are read from the stresses, in the ground state's own method and magnetic order. The moduli are Hill's means for a dense polycrystal at 0 K. They say how a perfect crystal gives at first, and nothing of when it yields or breaks. Our DFT code, VASP or ABINIT gives the forces and stresses, and our own scripts fit the constants to them. Outside our DFT code they also relax the atoms, and they correct VASP's stress for its cutoff."}, "notes": ["VASP strained the relaxed crystal, in LAK."], "structure": {"cell": {"a": 6.783}, "sites": [["Sr", "4a", 0, 0, 0], ["Te", "4b", 0.5, 0.5, 0.5]], "relaxed_in": "LAK", "starting_structure": "a calculated one from the Materials Project"}, "values": {"bulk_modulus_in_GPa": 36, "shear_modulus_in_GPa": 22, "Young's_modulus_in_GPa": 56}, "notes_on_the_results": {"notes": ["Elastic constants in GPa (atoms relaxed under strains of about 1%): C₁₁ = 81.8, C₁₂ = 12.4, C₄₄ = 16.7.", "A polycrystal, by Hill's mean: bulk modulus 35.6 GPa, shear modulus 22.5 GPa, Young's modulus 55.7 GPa, Poisson's ratio 0.24."]}, "run_times": {"this_calculation": ["The learned potential PET-OMat, finite-difference Hessian to precondition DFT's relaxation, 2 runs (2 atoms): 1 s each on 4 vCPUs (AMD EPYC).", "VASP, LAK relaxation in a fixed cell for the elastic constants, 2 runs (2 atoms, 6×6×6 k-mesh, 1 step): 27 to 30 s each on 4 vCPUs (AMD EPYC).", "Together these used 3.9 vCPU-minutes."]}}